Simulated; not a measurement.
{"film": "Mo3Si", "face": "Mo₃Si(110)", "precursor": "MoI4", "co_reactants": ["SiCl4", "H2"], "about": "A calculated cycle of thermal atomic layer deposition (ALD), in growth on one face of the film itself, so it says nothing of nucleation on another material. Its values are calculated, and use a measurement only where they say so. The precursor and the process may never have been tried, and volatility wasn't calculated. * marks an adsorbed species, (g) a gas and (s) a solid. Formulas show which atoms are joined, and no multiple bonds.", "caveat": "In rev-vdW-DF2's tests of this slab with Cl, CO and an adatom, a finer k-mesh than the energies' moved an energy of adsorption by up to 0.008 eV (0.5%), a wider cell (where the site was the same) by 0.005 eV (0.3%), and more held layers by 0.05 eV (3.1%), where the percentages are of those energies' mean size.", "series": ["Thermal ALD on Mo₃Si(110) with SiCl4 and then H2, in which the metal's precursor changes", "Thermal ALD on Mo₃Si(110) from MoI4, in which the co-reactant changes", "Thermal ALD from MoI4 and SiCl4 and then H2, in which the film or its face changes"], "conditions": "MoI4 at 10 Pa for 2 s, then SiCl4 at 100 Pa for 10 s, then H2 at 100 Pa for 10 s, each followed by 5 s in vacuum.", "method": {"slab": "The slab was cut from the crystal at rev-vdW-DF2's lattice (a = 4.891 Å), and is 6.7 Å thick, with its lowest 44% of atoms held and Si outermost. In rev-vdW-DF2 it had the lowest surface energy of 15 endings of 5 low-index faces that aren't polar, each in its smallest cell, at chemical potentials midway between those of the film's equilibria with its two neighbouring solids.", "dft": "Plane-wave PAW DFT in our DFT code. Each adsorbed fragment and each step was calculated alone on a slab about 11 to 14 Å wide. Learned potentials proposed poses and paths, and rev-vdW-DF2 gave the structures and the adsorbates' harmonic vibrations. r²SCAN+rVV10, optB88-vdW and RPBE are single points on those. optB88-vdW is close kin to rev-vdW-DF2, so their agreement shows little. RPBE has no dispersion, and can leave a molecule unbound on those structures, which acts as a false barrier to its landing, so its kinetics means little for bulky precursors.", "network": "The steps were listed by rule: the loss of each ligand, the scissions of small fragments, chosen transfers of H and of ligands, and the ways to volatile products. A step outside that list may be faster. A metal complex or silane that any of our cycles doses is taken only in the pose in which it lands, even where a step makes it on the face. Some have a form that is lower by 0.2 to about 2 eV, so such a step can be far too slow.", "rates": "Harmonic transition-state theory, on the adsorbates' own modes less a saddle's lowest, with those under 50 cm⁻¹ raised to that, and ideal gases with their full entropy. There's no tunnelling, and equivalent paths count once. Diffusion and a molecule's landing in its adsorbed state are assumed to have no barrier. An atom joins or leaves a solid, with no barrier, as a bare adatom. On a flat face a lone one usually lies well above the solid, so the last ligand may leave more easily at a real step or island. A metal atom can also do so with one of the face's O, as at a kink, and in a further run with one halogen. Either can give etching, which may or may not be real. Where DFT's layers of a compound film's own elements, or of Al or Zn, gather into islands, atoms also pass straight between those and the solids, which can speed etching as well as growth, though a step's values are a lone adatom's. Other atoms first have to leave theirs.", "simulation": "Our own mean-field rate equations, with 15 sites a nm² and nothing fitted to measurements, ran from the clean face for up to 100 cycles. Residues can go on building up for thousands, so even a growth that isn't marked as still changing may later fall, or stop. By-products never return, one with a metal, Si or B but no C or H leaves no faster than its vapour pressure in that functional allows (where it isn't also a reactant, and the calculated solids and 100 Pa of O2 can make it up; RPBE's is often many powers of ten above the others', and can give false etching), and the face keeps its structure. In a cycle, residues stay on top and block the face, and a solid that their chemical potentials favour is only noted. The precursor was also run by itself, on the steps that all its cycles on this face share, and once more with its metal's carbides, nitrides, oxides and phosphides free to grow and one atomic layer of the film within reach. Any carbon of its own can also become graphite, with no barrier, in a third such run, and in no other. In those three its own O, and its N except on a nitride, are crowded as its other fragments are. No other solid has a surface of its own, so the model can miss the growth of an oxide that ends a real window. The cycles ended sooner only where they repeated exactly, or were very slow to integrate. Any others are marked as still changing if their deposit varied by over 5% plus 0.005 atoms a nm² in the last 30, unless they swing. A swing's mean can depend on the time steps. The metal and each calculated compound of the film's two elements can grow, with no barrier to nucleation or to mixing, though a bare metal atom reaches a compound only through its pure solid, and one atomic layer of the earlier film can react in each cycle, or in the whole of a reactant's run by itself. Many windows rest on that depth. Si or B that nothing takes up stays adsorbed, so its dose limits itself by assumption. Bare foreign adatoms that are under 1e-20 a site name no solid, unless the face also holds islands of them, or bare carbon chains.", "crowding": "A fragment's binding weakens as in DFT's layers of it, or of one with the same two or more atoms other than H, and steeply beyond the densest, which a small cell can make too sharp for a large ligand. Any other, and NH3, is raised by the layer's spreading pressure times its van der Waals footprint, and if it's volatile by at most its binding. Any attraction in DFT's layers is left out, unless single atoms gather into islands. A gas with a calculated vapour pressure counts as volatile above 1e-4 Pa, a sharp switch that can itself start or stop the growth. Only this cycle's own layers lend their curves, so another cycle on this face may crowd the same fragment differently. A molecule that may lie on top of the layer takes almost no room, so one that evaporates slowly can pile up past a layer. A metal complex's saddle is raised as its reactants are, and any other by the mean of its two sides. There are no hydrogen bonds between unlike species, so NH3 and H2O are hindered too much. In 5678 of our rev-vdW-DF2 calculations of a fragment or a saddle in a layer of another, made after this rule was chosen, the mean rise was 0.52 eV, and 0.80 eV by this rule, whose mean error was 0.50 eV (77% of the rises' mean size). 40% of those layers were of O, CO, Cl or F, and 75% on pure metals. A full layer can jam, since a step's products need their whole size in it, which can give a false lack of growth. Growth can be very sensitive to those sizes: making one residue 7% smaller cut one cycle's a hundredfold, and giving fragments that differ only in H their own sizes, in place of one, moved some onsets by over 200 K, in several functionals alike. The model also assumes that H crowds only H, that bare metal atoms crowd only each other, that a co-reactant's own O, N, halogen, Si, B, Al or Zn species crowd only each other (but for O beside a halide or oxide precursor), and that all the rest crowd each other. In DFT's layers those groups do crowd each other. The assumption stands in for a real layer's defects and for reactions on top of it, so the groups' amounts can add up to more than a real face holds. One further run has a single group."}, "checks_against_measurements": ["This model missed our pass mark against published processes (70% of each outcome right, and temperatures within 50 K, better than guessing their median and 75% in order). So did an earlier version, whose cases guided its changes. It ran at its own doses, on flat faces, and is fitted to no case, but wasn't built blind to any. Growth counted, self-limited or not, at any temperature that the paper tried, unless one foreign solid stayed favoured. The figures are rev-vdW-DF2's. Its new cases are too few for a pass. Of 6 processes that grew the metal, it grew it in 3, but all of those are just old cases with one more dose. In 6 that grew an oxide or a nitride, it grew no metal, but nothing else either. For 7 precursors, its temperatures of decomposition were a mean 219 K from the published ones (42% of the absolute temperature; +162 K with its sign), or 120 K (23%; +40 K) if their carbon can become graphite, against 85 K for guessing their median. Many of the published ones are only upper bounds, and one is disputed. On the old cases, which are no test of the changes, it grew the metal in 19 of the 24 that did (RPBE in 4, and rev-vdW-DF2 in 2 if every adsorbate crowds every other), and wrongly in 3 of the 11 that didn't. It was off by 78 K (16%; +58 K) in 18 lowest reported temperatures of growth, against 47 K for guessing, and by 267 K (50%; +255 K) in 8 of decomposition, or 126 K (24%; +37 K) with graphite, against 86 K. Temperatures outside 50 to 650 °C count as those ends, and without graphite 9 of the 15 precursors didn't decompose below 650 °C. Most of the processes that grew the metal burn the ligands of Ru, Rh or Ir, and none confirms the model's growth from a chloride, or of a silicide or an aluminide.", "Against the tabulated enthalpies of 26 whole reactions of 12 precursors (halides, carbonyls and RuO₄), for each molecule of precursor, the mean absolute error was 1.57 eV (47% of the mean size) in rev-vdW-DF2, 1.59 (47%) in r²SCAN+rVV10, 1.94 (57%) in optB88-vdW and 1.76 (52%) in RPBE. Every one was too far uphill in every method, so the methods' spread doesn't show this error. VASP repeated three of them in all but RPBE, and was a further 0.05 to 0.36 eV uphill (2% to 13% of the error). In rev-vdW-DF2, 93 differences between them of over 0.3 eV (5.1 on average) were 15% off, and 95% had the right sign. So rev-vdW-DF2 missed our pass mark (0.5 eV and 15%). For 3 that burn two precursors' ligands, the mean absolute error was 5.53 eV (8.9% of the mean size) in rev-vdW-DF2, 4.46 (7.1%) in r²SCAN+rVV10, 5.67 (9.1%) in optB88-vdW and 4.88 (7.8%) in RPBE. So rev-vdW-DF2 missed our pass mark (the same).", "Against 15 barriers of small molecules on Ru, Rh, Ir and NiAl, derived from measurements (three are those of functionals that match molecular beams, one of them RPBE), the mean absolute error was 0.41 eV (46% of the mean size) in rev-vdW-DF2, 0.50 (55%) in r²SCAN+rVV10, 0.35 (39%) in optB88-vdW and 0.16 (18%) in RPBE. On average rev-vdW-DF2 put the 7 from the gas 0.56 eV (77%) too low, the 5 splittings on the surface 0.29 eV (31%) too low and the 3 recombinations 0.28 eV (22%) too high. In rev-vdW-DF2, 29 differences between them of over 0.2 eV (0.87 on average) were 58% off, and 86% had the right sign. So rev-vdW-DF2 missed our pass mark (0.2 eV and 25%, with differences under 50% off and 85% right in sign). RPBE met it. Trends between faces are barely tested. No measured case had a halogen, a precursor or a large ligand, or was on Mo or a silicide.", "Against 9 binding energies of H, O and small molecules on Ru, Rh and Ir, derived from measurements, the mean absolute error was 0.33 eV (29% of the mean size) in rev-vdW-DF2, 0.49 (43%) in r²SCAN+rVV10, 0.33 (29%) in optB88-vdW and 0.29 (25%) in RPBE. In rev-vdW-DF2, all of them were too strong. RPBE's error is mostly that of NH₃ and two alkanes, which it binds too weakly or not at all. In rev-vdW-DF2, 7 differences between them of over 0.2 eV (0.61 on average) were 25% off, and 100% had the right sign. So rev-vdW-DF2 missed our pass mark (0.2 eV and 25%, with differences under 50% off and 85% right in sign). Trends between faces are barely tested. No measured case had a halogen, a precursor or a large ligand, or was on Mo or a compound."], "this_network": {"fragments": 48, "steps": {"with a saddle": 57, "with no saddle on their lowest proposed path": 3, "with an estimated top": 7, "dropped, since a fragment of theirs falls apart by itself": 2}, "layers": 8}, "how_steps_are_given": "Each functional's list is the reaction energy and the barrier (electronic, in eV), and log10 of the rate constant per second at 200, 300 and 400 °C. All are for the bare face, and count from reactants that lie apart, so crowding changes them. A rate is the constant times each reactant's coverage, and a landing's is for one site at its dose's pressure. The bonds and the prefactor are rev-vdW-DF2's, and the prefactor goes with the electronic barrier at 300 °C. The lists of fastest steps rank only scissions, chosen transfers and desorption, and not additions or most other reverse steps, which may be faster.", "cycle": {"simulation": "rev-vdW-DF2's at 150 °C", "outcome": "unlimited growth, off the film's composition, with solid MoI2 favoured", "its last cycle's balance for each Mo atom, to two figures, without traces but with side reactions, which an endless supply of gas can make huge": "MoI4(g) + 0.14 SiCl4(g) + 0.29 H2(g) → 0.99 Mo(s) + 0.13 SiI4(g) + 1.7 I2(g) + 0.53 HCl(g) + 0.055 HI(g)", "doubt": "For its gases to leave at 150 °C, the model's crowding has to weaken their binding: I2's by at least 1.5 eV. On a real face they may stay, or react in another way.", "route": "One closed route along that cycle's net flows, for one unit of Mo. Others run beside it, so its net reaction needn't be the balance. On balance this route takes up no SiCl4 and H2.", "net": {"reaction": "MoI4(g) → Mo(s) + 2 I2(g)", "electronic energy, and free energy at 200, 300 and 400 °C with each gas at 1 bar, in eV": {"rev-vdW-DF2": [0.98, 0.48, 0.39, 0.29], "r²SCAN+rVV10": [1.55, 1.05, 0.96, 0.86], "optB88-vdW": [1.18, 0.69, 0.59, 0.5], "RPBE": [1.28, 0.78, 0.69, 0.6]}, "agreement": "The functionals agree on the sign at 300 °C, where they differ by up to 0.57 eV, or 87% of its mean size.", "by_other_methods": {"about": "Enthalpy at 298 K, partly from measurement. The gases and the solid's free atoms are in each method, in Gaussians, with rev-vdW-DF2's vibrations. The atoms condense by their elements' measured enthalpies of sublimation (CRC Handbook, 2000), and a compound forms from its elements in rev-vdW-DF2. It has no spin–orbit coupling, whose lowering of a heavy atom would put deposition further downhill. No rate or simulation uses it. Against the tabulated enthalpies of 12 reductions of gaseous halides and oxides by H₂, the mean absolute error was 0.46 eV (20% of the mean size) in ωB97M-V, 0.55 (23%) in ωB97M(2) and 0.35 (15%) in CCSD(T). So ωB97M-V missed our pass mark (0.5 eV and 15%). On the 26 reactions by which the slabs' methods were checked, the mean absolute error was 0.72 eV (21% of the mean size) in ωB97M-V, 0.85 (25%) in ωB97M(2) and 0.32 (9.4%) in CCSD(T). On the 3 that burn ligands, the mean absolute error was 1.68 eV (2.7% of the mean size) in ωB97M-V, 1.68 (2.7%) in ωB97M(2) and 0.32 (2.1%) in CCSD(T) (on the 1 that gave a value). No scored case had Rh or Ir.", "enthalpy_at_25_°C_eV": {"CCSD(T)": 0.47, "ωB97M-V": 0.02, "ωB97M(2)": 0.75}}}, "doses": [{"dose": "MoI4", "sum": "MoI4(g) → Mo(s) + 2 I2(g)", "steps": [{"step": "MoI4(g) → MoI4*", "rev-vdW-DF2": [-4.06, 0.0, 3.5, 3.5, 3.4], "r²SCAN+rVV10": [-3.8, 0.0, 3.5, 3.5, 3.4], "optB88-vdW": [-3.94, 0.0, 3.5, 3.5, 3.4], "RPBE": [-2.04, 0.0, 3.5, 3.5, 3.4]}, {"step": "MoI4* → MoI3* + I*, with no saddle by assumption", "note": "Many starts of MoI4* fell apart as they relaxed on the learned potential PET-MAD, so the simulation lets it split and rejoin with no saddle, beside any path that has one. DFT didn't test that.", "reaction_energy_eV": {"rev-vdW-DF2": -0.88, "r²SCAN+rVV10": -0.88, "optB88-vdW": -0.81, "RPBE": -0.79}}, {"step": "MoI3* → MoI2* + I*", "rev-vdW-DF2": [0.12, 0.26, 9.5, 9.9, 10.3], "r²SCAN+rVV10": [0.13, 0.29, 9.2, 9.7, 10.1], "optB88-vdW": [0.12, 0.23, 9.8, 10.2, 10.5], "RPBE": [-0.01, 0.2, 10.1, 10.4, 10.7], "bonds_at_the_saddle": "Mo–I 4.18 Å", "log10_prefactor": 12.2}, {"step": "MoI2* → MoI* + I*", "rev-vdW-DF2": [0.47, 0.5, 7.4, 8.3, 9.0], "r²SCAN+rVV10": [0.5, 0.54, 6.9, 7.9, 8.6], "optB88-vdW": [0.45, 0.47, 7.7, 8.6, 9.2], "RPBE": [0.22, 0.33, 9.2, 9.8, 10.2], "bonds_at_the_saddle": "Mo–I 3.88 Å", "log10_prefactor": 12.7}, {"step": "MoI* → Mo* + I*", "rev-vdW-DF2": [0.73, 0.9, 2.8, 4.5, 5.7], "r²SCAN+rVV10": [0.82, 0.95, 2.3, 4.0, 5.3], "optB88-vdW": [0.76, 0.91, 2.7, 4.4, 5.6], "RPBE": [0.89, 0.99, 1.9, 3.7, 5.0], "bonds_at_the_saddle": "Mo–I 3.90 Å", "log10_prefactor": 12.4}, {"step": "2 I* → I2(g)", "times": "2", "note": "No minimum was found for I2*, whose pieces stand for it.", "rev-vdW-DF2": [2.89, 2.89, -14.8, -9.5, -5.9], "r²SCAN+rVV10": [3.02, 3.02, -16.2, -10.7, -6.9], "optB88-vdW": [2.9, 2.9, -14.9, -9.6, -6.0], "RPBE": [2.05, 2.05, -5.8, -2.2, 0.4], "log10_prefactor": 15.8}, {"step": "Mo* → Mo(s)", "reaction_energy_eV": {"rev-vdW-DF2": -1.19, "r²SCAN+rVV10": -1.27, "optB88-vdW": -1.19, "RPBE": -1.09}}]}]}, "competing_reactions": {"fastest_steps_of_each_reactant_and_ligand": {"MoI4*": [{"step": "MoI4* → MoI3* + I*, with no saddle by assumption", "values": "as above"}, {"step": "MoI4* → MoI3* + I*", "rev-vdW-DF2": [-0.88, 0.27, 9.9, 10.4, 10.8], "r²SCAN+rVV10": [-0.88, 0.3, 9.7, 10.2, 10.6], "optB88-vdW": [-0.81, 0.27, 10.0, 10.5, 10.9], "RPBE": [-0.79, 0.33, 9.3, 9.9, 10.3], "bonds_at_the_saddle": "Mo–I 3.29 Å", "log10_prefactor": 12.9}, {"step": "MoI4* + Si* → MoI3* + SiI*", "note": "Its top isn't a converged saddle, but is held where a learned potential's was.", "rev-vdW-DF2": [-0.47, 0.46, 7.8, 8.7, 9.3], "r²SCAN+rVV10": [-0.52, 0.5, 7.4, 8.3, 9.0], "optB88-vdW": [-0.47, 0.44, 8.1, 8.9, 9.5], "RPBE": [-0.67, 0.46, 7.9, 8.7, 9.3], "log10_prefactor": 12.8}, {"step": "MoI4* → MoI4(g)", "rev-vdW-DF2": [4.06, 4.06, -23.5, -16.2, -11.1], "r²SCAN+rVV10": [3.8, 3.8, -20.8, -14.0, -9.2], "optB88-vdW": [3.94, 3.94, -22.3, -15.2, -10.2], "RPBE": [2.04, 2.04, -2.1, 1.5, 4.0], "log10_prefactor": 19.5}], "SiCl4*": [{"step": "SiCl4* → SiCl4(g)", "rev-vdW-DF2": [0.43, 0.43, 11.7, 12.3, 12.7], "r²SCAN+rVV10": [0.47, 0.47, 11.3, 11.9, 12.4], "optB88-vdW": [0.54, 0.54, 10.6, 11.3, 11.9], "RPBE": [-0.3, 0.0, 13.0, 13.1, 13.1], "log10_prefactor": 16.1}, {"step": "SiCl4* → SiCl3* + Cl*", "note": "Its top is the highest of several saddles.", "rev-vdW-DF2": [-1.21, 0.26, 9.4, 9.9, 10.2], "r²SCAN+rVV10": [-1.04, 0.35, 8.4, 9.1, 9.5], "optB88-vdW": [-1.14, 0.33, 8.7, 9.3, 9.7], "RPBE": [-0.78, 0.62, 5.5, 6.7, 7.5], "bonds_at_the_saddle": "Si–Cl 2.14 Å", "log10_prefactor": 12.2}], "H2*": [{"step": "H2* → H2(g)", "rev-vdW-DF2": [0.38, 0.38, 11.6, 12.2, 12.5], "r²SCAN+rVV10": [0.45, 0.45, 10.9, 11.5, 12.0], "optB88-vdW": [0.32, 0.32, 12.2, 12.6, 12.9], "RPBE": [0.16, 0.16, 13.0, 13.1, 13.1], "log10_prefactor": 15.5}, {"step": "H2* → 2 H*", "rev-vdW-DF2": [0.2, 0.24, 10.7, 11.1, 11.3], "r²SCAN+rVV10": [0.16, 0.26, 11.1, 11.4, 11.6], "optB88-vdW": [0.27, 0.27, 9.9, 10.4, 10.7], "RPBE": [0.3, 0.3, 9.7, 10.2, 10.6], "bonds_at_the_saddle": "H–H 1.39 Å", "log10_prefactor": 13.2}, {"step": "H2* + I* → HI* + H*", "rev-vdW-DF2": [1.18, 1.18, 1.1, 3.3, 4.8], "r²SCAN+rVV10": [1.2, 1.2, 0.5, 2.6, 4.1], "optB88-vdW": [1.22, 1.22, 0.6, 2.9, 4.5], "RPBE": [1.19, 1.19, 0.9, 3.2, 4.7], "bonds_at_the_saddle": "H–H 2.08 Å, H–I 1.66 Å", "log10_prefactor": 13.6}]}, "the_precursor_alone": {"about": "One dose and purge of the precursor on the clean face at 400 °C, in rev-vdW-DF2's simulation.", "gases_given_off_less_taken_up_per_nm2": {"I2(g)": 13000, "MoI4(g)": -6600, "I(g)": 5.2, "SiI4(g)": 2.6, "MoI3(g)": 0.012}, "left_on_each_nm2": {"I*": 5.8}, "one_of_its_routes": "MoI4(g) → Mo(s) + 2 I2(g)", "steps": [{"step": "MoI4(g) → MoI4*", "values": "as above"}, {"step": "MoI4* → MoI3* + I*, with no saddle by assumption", "values": "as above"}, {"step": "MoI3* → MoI2* + I*", "values": "as above"}, {"step": "MoI2* → MoI* + I*", "values": "as above"}, {"step": "MoI* → Mo* + I*", "values": "as above"}, {"step": "2 I* → I2(g)", "times": "2", "values": "as above"}, {"step": "Mo* → Mo(s)", "values": "as above"}]}, "by_thermodynamics": {"about": "Each reactant's most favourable overall reaction by itself or with the film, whatever its rate, among the calculated solids and this network's gases, by rev-vdW-DF2's free energy at 300 °C.", "MoI4": {"reaction": "3/4 Mo3Si(s) + MoI4(g) → 1/4 Mo5Si3(s) + 2 MoI2(s)", "electronic energy, and free energy at 200, 300 and 400 °C with each gas at 1 bar, in eV": {"rev-vdW-DF2": [-2.58, -1.39, -1.16, -0.93], "r²SCAN+rVV10": [-2.49, -1.3, -1.07, -0.84], "optB88-vdW": [-2.72, -1.53, -1.3, -1.07], "RPBE": [-0.89, 0.3, 0.53, 0.76]}, "agreement": "The functionals disagree on the sign at 300 °C, where they differ by up to 1.83 eV, or 180% of its mean size."}, "SiCl4": "none", "H2": "none"}, "decomposition_in_the_gas": {"method": "Single points in Gaussian bases in our DFT code, on PBE0-D3(BJ) structures, for the single steps that a search with the learned potential OrbMol-v2 found likeliest. Saddles have transition-state theory's rates, and bonds that break without one a ceiling, from rejoining at every collision. The rates are for 10 Pa of the vapour in 100 Pa of N2, and are forward ones alone, so less is lost where the products rejoin. Surfaces, chains and routes of several steps aren't counted, and can be far faster. Against 5 measured rates of silanes' and aluminium alkyls' eliminations at high pressure, the rates were off by a mean factor of 18.1 in ωB97M-V, 19.8 in PBE0-D3(BJ) and 86.0 in r²SCAN-D4. As free-energy barriers, in ωB97M-V, 8 differences between them of over 0.2 eV (0.68 on average) were 29% off, and 100% had the right sign. So ωB97M-V missed our pass mark (tenfold, with differences under 50% off and 85% right in sign). No transition metal's rate was checked, nor the slowing at low pressure. These rates aren't in the simulation.", "MoI4": {"fastest_at_400_°C": "MoI4 → MoI3 + I", "doubts": ["Some of these results are doubtful; see the notes after them."], "log10 of a ceiling on the calculated channels' forward rate per second at 200, 300 and 400 °C": {"ωB97M-V": [-5.8, -2.7, -0.6], "PBE0-D3(BJ)": [-8.7, -5.0, -2.5], "r²SCAN-D4": [-10.2, -6.2, -3.5], "ωB97M(2)": [-9.8, -5.8, -3.2], "CCSD(T)": [-8.4, -4.8, -2.3]}, "notes_on_the_results": {"doubts": ["ωB97M-V's energy of MoI4 → MoI3 + I is 27 kJ/mol below CCSD(T)'s 251 (both electronic), so the main value is unsure."]}}, "SiCl4": {"fastest_at_400_°C": "SiCl4 → SiCl3 + Cl", "log10 of a ceiling on the calculated channels' forward rate per second at 200, 300 and 400 °C": {"ωB97M-V": [-33.7, -25.2, -19.3], "PBE0-D3(BJ)": [-31.8, -23.6, -18.0], "r²SCAN-D4": [-31.6, -23.5, -17.9], "ωB97M(2)": [-33.3, -24.9, -19.1], "CCSD(T)": [-32.7, -24.4, -18.6]}}, "H2": {"fastest_at_400_°C": "H2 → 2 H", "log10 of a ceiling on the calculated channels' forward rate per second at 200, 300 and 400 °C": {"ωB97M-V": [-39.8, -31.6, -25.8], "PBE0-D3(BJ)": [-38.0, -30.1, -24.5], "r²SCAN-D4": [-39.4, -31.3, -25.6], "ωB97M(2)": [-39.8, -31.6, -25.8], "CCSD(T)": [-40.2, -31.9, -26.1]}}}}, "simulated_growth": {"about": "Simulated every 25 °C. Growth is the metal's atoms a nm² in the last cycle, and counts from 0.15. It's unlimited, as in chemical vapour deposition, if it's over 30 or if a dose of the precursor by itself still deposits over a quarter as much after 200 to 1,900 s of it, on the shared steps, which lack any traps or routes that this cycle's add. That deposit may then still be changing, by tenfold or more. What one reactant deposits otherwise is named at about that share, and etching is a net loss of the metal. Such rates assume an endless supply of gas. Self-limited growth needn't be saturated, since the cycle may clear the residues that stop a reactant by itself. A window is where growth is self-limited, the metal's share of the deposit is within 9 at.% of the film's, the precursor doesn't go on depositing with its residues, and no foreign solid is named. One is named only if it's favoured at the end of every dose (in unlimited growth, of the precursor's), among the elements and the incomplete set of compounds, nearly all binary, that were calculated. The face also has to hold over one atom a nm² of each of its foreign elements, even if only in whole ligands, so a solid may be favoured within a window too. Of several, the one that gains most for each of its atoms is named, though another may be more stable. All four functionals put every checked deposition from a halide, a carbonyl or RuO4 too far uphill, by about half of its enthalpy's mean size, so a lack of growth, or etching, may be false even where they agree.", "doubt": "Any metal from the precursor by itself grows at this compound face's rates, though it would soon cover the face, so such growth may be false. MoI3 leaves as fast as its vapour pressure in the model allows at 425 to 450 °C in r²SCAN+rVV10. That rate is an upper bound, and the pressure can be several powers of ten off, so any etching, onset or end of growth there is unsure. In rev-vdW-DF2 MoI4's dose is over 10,000 times its vapour pressure at 50 to 75 °C, so it would probably just condense there. The model doesn't let it, so any growth there may be false.", "rev-vdW-DF2": {"outcomes": {"50 to 125 °C": "no growth of Mo3Si, with solid MoI2 favoured", "150 to 175 °C": "unlimited growth, off the film's composition, with solid MoI2 favoured", "200 °C": "unlimited growth, with solid MoI2 favoured", "225 to 325 °C": "unlimited growth, off the film's composition, with solid MoI2 favoured", "350 to 650 °C": "unlimited growth, off the film's composition"}, "°C": [100, 150, 200, 250, 300, 350, 400], "Mo in a cycle": [0.0073, 0.23, 4.1, 43, 300, 1600, 6600], "Si in a cycle": [0, 0, 1.2, 1.9, 1.9, 2.0, 2.0], "Mo from the precursor alone": [0, 0.18, 3.6, 41, 300, 1600, 6600], "at_125_°C_where_the_cycles_give_no_growth": {"left_on_each_nm2": {"MoI3*": 2.3, "SiI3*": 2.0, "SiI4*": 0.46, "Cl*": 0.067}, "most_limiting_step": "2 I* → I2(g), in the dose and purge of MoI4. Its barrier on the bare face is 2.89 eV. Made ten times faster both ways, it raises the growth a few cycles later from 0.047 to 0.12, the most of 12 tried that pile up no residue. Over the last 20 of 200 more cycles the mean growth is 0.12 with that haste, and 0.046 without."}}, "r²SCAN+rVV10": {"outcomes": {"50 to 175 °C": "no growth of Mo3Si", "200 to 275 °C": "unlimited growth, with solid MoI2 favoured", "300 to 425 °C": "unlimited growth, off the film's composition, with solid MoI2 favoured", "450 to 650 °C": "unlimited growth, off the film's composition"}, "°C": [100, 150, 200, 250, 300, 350, 400], "Mo in a cycle": [0, 0.025, 0.16, 2.6, 10, 64, 330], "Si in a cycle": [0, 0.0083, 0.054, 0.94, 1.9, 1.9, 2.1], "Mo from the precursor alone": [0, 0.006, 0.054, 1.2, 10, 64, 330], "at_175_°C_where_the_cycles_give_no_growth": {"left_on_each_nm2": {"SiI3*": 2.4, "MoI3*": 2.1, "I*": 0.38, "MoI2*": 0.06}, "most_limiting_step": "SiCl4* → SiCl3* + Cl*, in the dose and purge of SiCl4. Its barrier on the bare face is 0.35 eV. Made ten times faster both ways, it raises the growth a few cycles later from 0.057 to 0.1, the most of 11 tried that pile up no residue. Over the last 20 of 200 more cycles the mean growth is 0.1 with that haste, and 0.057 without."}}, "optB88-vdW": {"outcomes": {"50 to 150 °C": "no growth of Mo3Si, with solid MoI2 favoured", "175 to 450 °C": "unlimited growth, off the film's composition, with solid MoI2 favoured", "475 to 650 °C": "unlimited growth, off the film's composition"}, "°C": [100, 150, 200, 250, 300, 350, 400], "Mo in a cycle": [0, 0.086, 1.6, 18, 130, 740, 3200], "Si in a cycle": [0, 0, 0.18, 1.7, 1.9, 1.9, 1.9], "Mo from the precursor alone": [0, 0.056, 1.3, 17, 130, 740, 3200], "still_changing_in_the_last_cycle": "150 °C", "at_150_°C_where_the_cycles_give_no_growth": {"left_on_each_nm2": {"SiI3*": 2.3, "MoI3*": 2.3, "Cl*": 0.17, "I*": 0.17}, "most_limiting_step": "2 I* → I2(g), in the dose and purge of MoI4. Its barrier on the bare face is 2.90 eV. Made ten times faster both ways, it raises the growth a few cycles later from 0.086 to 0.24, the most of 11 tried that pile up no residue. Over the last 20 of 200 more cycles the mean growth is 0.24 with that haste, and 0.086 without."}}, "RPBE": {"outcomes": {"50 to 100 °C": "no growth of Mo3Si", "125 to 650 °C": "unlimited growth, off the film's composition"}, "°C": [100, 150, 200, 250, 300, 350, 400], "Mo in a cycle": [0.13, 2.7, 27, 240, 1500, 6100, 18000], "Si in a cycle": [0, 0, 0, 0, 0, 0, 0], "Mo from the precursor alone": [0.064, 2.2, 27, 240, 1500, 6100, 18000], "at_100_°C_where_the_cycles_give_no_growth": {"left_on_each_nm2": {"MoI3*": 1.3, "MoI2*": 1.1, "I*": 0.38}, "most_limiting_step": "MoI* → Mo* + I*, in the dose and purge of SiCl4. Its barrier on the bare face is 0.99 eV. Made ten times faster both ways, it raises the growth a few cycles later from 0.13 to 0.43, the most of 2 tried that pile up no residue. Over the last 20 of 200 more cycles the mean growth is 0.43 with that haste, and 0.13 without. It makes a bare adatom, which real growth may not need."}}, "rev-vdW-DF2, if every adsorbate crowds every other": {"50 to 75 °C": "no growth of Mo3Si, with solid MoI2 favoured", "100 to 125 °C": "no growth of Mo3Si", "150 to 325 °C": "unlimited growth, off the film's composition, with solid MoI2 favoured", "350 to 650 °C": "unlimited growth, off the film's composition"}, "rev-vdW-DF2, if a metal atom can join or leave the film with one halogen, as at a kink": {"50 to 425 °C": "unlimited growth, off the film's composition, with solid MoI2 favoured", "450 to 650 °C": "unlimited growth, off the film's composition"}}, "one_simulated_cycle": {"about": "Cycle 100 of rev-vdW-DF2's simulation at 150 °C, on each nm². Only the largest amounts are given.", "doses": [{"dose": "MoI4", "gases_given_off_less_taken_up": {"I2(g)": 0.29, "MoI4(g)": -0.25, "SiI4(g)": 0.028}, "left_after_its_purge": {"MoI3*": 2.3, "SiI3*": 1.8, "SiI4*": 0.57, "Cl*": 0.11}, "change_in_solids": {"Mo(s)": 0.23}}, {"dose": "SiCl4", "gases_given_off_less_taken_up": {"I2(g)": 0.1, "SiCl4(g)": -0.031, "MoI4(g)": 0.014}, "left_after_its_purge": {"MoI3*": 2.3, "SiI3*": 2.1, "SiI4*": 0.26, "Cl*": 0.22, "I*": 0.067}, "change_in_solids": {"Mo(s)": -0.036}}, {"dose": "H2", "gases_given_off_less_taken_up": {"HCl(g)": 0.12, "H2(g)": -0.068, "HI(g)": 0.013}, "left_after_its_purge": {"MoI3*": 2.3, "SiI3*": 2.2, "SiI4*": 0.21, "Cl*": 0.11, "I*": 0.085}, "change_in_solids": {"Mo(s)": 0.039}}]}, "simulated_window_up_to_400_°C": {"rev-vdW-DF2": "none", "r²SCAN+rVV10": "none", "optB88-vdW": "none", "RPBE": "none", "agreement": "No functional has one.", "rev-vdW-DF2, if every adsorbate crowds every other": "none", "rev-vdW-DF2, if a metal atom can join or leave the film with one halogen, as at a kink": "none"}}